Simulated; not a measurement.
{"formula": "GaAlSb2", "space_group": "I-42d", "property": "Raman spectrum", "method": {"name": "harmonic modes at Γ, from force constants by displacements in r²SCAN+rVV10, and Born charges and Raman tensors by perturbation theory in r²SCAN, with Placzek's formula for a powder's areas at 532 nm and 300 K, off resonance", "program": "The DFT code, with our own scripts for the modes, their symmetries and their areas", "known_error": "In our tests on 40 insulators, half of 110 measured Raman lines were met within 1.4%, and nine in ten within 7%; the line of largest area was the one that is measured strongest in 8 of 10 crystals (whose spectra we took from memory), and no efficiency was set against a measured one."}, "notes": ["Strongest means of largest area. Widths aren't calculated, and a narrow line may stand taller.", "Only a few kinds of bond are examined in naming a mode's motion, so it may also stretch others.", "Polar modes are given at their transverse frequencies, with only the Raman area that is scattered within about 15 cm⁻¹ of those. Their longitudinal and oblique waves scatter at other frequencies, and are left out of the lines, the total and the shares.", "The values leave out spin–orbit coupling.", "The remaining notes are on the crystal's structure and ground state.", "Without spin–orbit coupling, a narrow gap in r²SCAN+rVV10 of a compound of Sb, Te, Hg or Tl can be too wide as well as too narrow.", "With spin–orbit coupling a gap in r²SCAN+rVV10 is usually too narrow, so it needn't be nearer the real one than the gap without."], "caution": "Some of these results are doubtful; see the notes after them.", "values": {"lines_allowed_by_symmetry": 13, "strongest_line_cm-1": 315, "strongest_line_percent_of_area": 34, "strongest_line_efficiency_1e-9_per_cm_per_sr": 2700, "total_efficiency_1e-9_per_cm_per_sr": 8000, "lines": [{"frequency_cm-1": 62, "symmetry": "E", "area_percent_of_strongest": "<1", "kinetic_energy_and_motion": "Sb 66%, Ga 27%"}, {"frequency_cm-1": 86, "symmetry": "B1", "area_percent_of_strongest": "<1", "kinetic_energy_and_motion": "Sb 63%, Ga 28%"}, {"frequency_cm-1": 86, "symmetry": "B2", "area_percent_of_strongest": 4, "kinetic_energy_and_motion": "Sb 66%, Ga 22%"}, {"frequency_cm-1": 89, "symmetry": "E", "area_percent_of_strongest": 8, "kinetic_energy_and_motion": "Sb 78%"}, {"frequency_cm-1": 141, "symmetry": "A1", "area_percent_of_strongest": 14, "kinetic_energy_and_motion": "Sb 100%"}, {"frequency_cm-1": 198, "symmetry": "E", "area_percent_of_strongest": 7, "kinetic_energy_and_motion": "Ga 76%, Sb 22%; stretches Ga–Sb"}, {"frequency_cm-1": 210, "symmetry": "B1", "area_percent_of_strongest": 1, "kinetic_energy_and_motion": "Ga 69%, Sb 31%; stretches Ga–Sb"}, {"frequency_cm-1": 212, "symmetry": "E", "area_percent_of_strongest": 73, "kinetic_energy_and_motion": "Ga 63%, Sb 36%; stretches Ga–Sb"}, {"frequency_cm-1": 216, "symmetry": "B2", "area_percent_of_strongest": 40, "kinetic_energy_and_motion": "Ga 57%, Sb 43%; stretches Ga–Sb"}, {"frequency_cm-1": 299, "symmetry": "E", "area_percent_of_strongest": 7, "kinetic_energy_and_motion": "Al 88%; stretches Al–Sb"}, {"frequency_cm-1": 311, "symmetry": "B2", "area_percent_of_strongest": 43, "kinetic_energy_and_motion": "Al 80%, Sb 19%; stretches Al–Sb"}, {"frequency_cm-1": 315, "symmetry": "E", "area_percent_of_strongest": 100, "kinetic_energy_and_motion": "Al 85%; stretches Al–Sb"}, {"frequency_cm-1": 322, "symmetry": "B1", "area_percent_of_strongest": "<1", "kinetic_energy_and_motion": "Al 91%; stretches Al–Sb"}], "optical_modes_by_where_symmetry_allows_them": {"Raman": "A1 + 3B1", "Raman and infrared": "3B2 + 6E", "neither Raman nor infrared": "2A2"}, "mean_electronic_permittivity": 12.19}, "structure": {"cell": {"a": 6.141, "c": 12.228}, "sites": [["Ga", "4a", 0, 0, 0], ["Al", "4b", 0, 0, 0.5], ["Sb", "8d", 0.2476, 0.25, 0.125]], "relaxed_in": "r²SCAN+rVV10", "starting_structure": "a calculated one from the Alexandria database"}, "ground_state": {"method": "r²SCAN+rVV10", "program": "dft", "energy_above_hull_meV_per_atom": 3, "magnetic_order": "none"}, "notes_on_the_results": {"notes": ["The line at 212 cm⁻¹ is 73% as strong as the strongest, so the calculation's error could make them change places.", "With a least direct gap of only 1.28 eV in r²SCAN+rVV10, the Raman strengths are rough, and in our test a gap of 1.2 eV gave ZnO the wrong strongest line. They grow fast as a gap narrows, so any error in the gap shows in them, and a laser of 2.33 eV that is near the real gap, or above it, gives other strengths, by resonance.", "A separate calculation of its harmonic spectrum, by frozen waves, found no imaginary mode at its own wavevectors."]}, "run_times": {"this_property": ["r²SCAN+rVV10 finite-difference Γ-point phonons with their ground state (8 atoms, 5×5×5 k-mesh): 48 s on 16 vCPUs (AMD EPYC).", "r²SCAN DFPT permittivity and Born charges with their ground state (8 atoms, 5×5×5 k-mesh, 9×9×9 k-mesh for the density and further k-points of its own for the field's response): 66 s on 16 vCPUs (AMD EPYC).", "r²SCAN DFPT Raman tensors and χ⁽²⁾ with their ground state (8 atoms, 4×4×4 k-mesh, 9×9×9 k-mesh for the density and further k-points of its own for the field's response): 8.0 min on 16 vCPUs (AMD EPYC).", "Together these used 2.6 vCPU-hours."]}}